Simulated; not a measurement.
{"formula": "C5H13N3O4S", "space_group": "P-1", "property": "Bader charges", "method": {"name": "r²SCAN+rVV10, with Bader's analysis of the density", "program": "our DFT code", "known_error": "In our tests on over 100 crystals, our DFT code's and VASP's mean charges of an element differed by 0.01 e in the median, and by about 0.3 e at most, in perchlorates, where our DFT code's match a calculation with all the electrons."}, "notes": ["Sites are numbered by element in the order of the structure's list, and are given only where an element's atoms differ by 0.05 e or more.", "A Bader charge is not an oxidation state: in a salt it's usually smaller, and in an alloy it also counts how the atoms share the space.", "Our own script averages the atoms' charges, and gives any maximum of the density on a bond between two like atoms of a non-metal or metalloid to those atoms.", "The remaining notes are on the crystal's structure and ground state.", "In a crystal of molecules, the gap in r²SCAN+rVV10 was typically 35 to 45% narrower than by G₀W₀ in our tests."], "structure": {"cell": {"a": 6.592, "b": 6.662, "c": 11.487, "alpha": 76.13, "beta": 82.68, "gamma": 69.33}, "sites": [["C", "2i", 0.1397, 0.2563, 0.4059], ["C", "2i", 0.2377, -0.0036, 0.5906], ["C", "2i", 0.2377, 0.082, 0.3483], ["C", "2i", 0.3297, 0.871, 0.4166], ["C", "2i", 0.3393, 0.6804, 0.7957], ["H", "2i", 0.0718, 0.3328, 0.5745], ["H", "2i", 0.0883, 0.5331, 0.2131], ["H", "2i", 0.107, 0.2995, 0.9561], ["H", "2i", 0.2131, 0.6663, 0.1146], ["H", "2i", 0.1951, 0.364, 0.0575], ["H", "2i", 0.2469, 0.5962, 0.766], ["H", "2i", 0.2377, 0.1102, 0.2517], ["H", "2i", 0.3081, 0.973, 0.0743], ["H", "2i", 0.3319, 0.6512, 0.8935], ["H", "2i", 0.4198, 0.7311, 0.2715], ["H", "2i", 0.491, 0.5454, 0.4077], ["H", "2i", 0.5079, 0.6264, 0.7627], ["H", "2i", 0.5244, 0.7806, 0.0633], ["O", "2i", 0.0463, 0.4548, 0.3561], ["O", "2i", 0.1172, 0.5772, 0.125], ["O", "2i", 0.2282, 0.2486, 0.0105], ["O", "2i", 0.3776, 0.8139, 0.1026], ["N", "2i", 0.1452, 0.2044, 0.5298], ["N", "2i", 0.3306, 0.828, 0.5395], ["N", "2i", 0.4217, 0.7013, 0.3626], ["S", "2i", 0.2205, 0.9718, 0.7461]], "relaxed_in": "r²SCAN+rVV10", "starting_structure": "a measured one from the Crystallography Open Database"}, "values": {"mean_charges_e": {"C": 0.66, "H": 0.43, "O": -1.29, "N": -1.33, "S": 0.17}, "charges_of_unlike_sites_e": {"C1": 1.29, "C2": 1.07, "C3": 0.01, "C4": 1.06, "C5": -0.13, "H1": 0.55, "H2": 0.65, "H3": 0.64, "H4": 0.65, "H5": 0.64, "H6": 0.08, "H7": 0.07, "H8": 0.64, "H9": 0.07, "H10": 0.5, "H11": 0.46, "H12": 0.07, "H13": 0.64, "N1": -1.36, "N2": -1.29, "N3": -1.32}, "mean_basin_volumes_Å3": {"C": 7.7, "H": 3.3, "O": 18.5, "N": 14.9, "S": 26.9}}, "ground_state": {"method": "r²SCAN+rVV10", "program": "our DFT code", "energy_above_hull_meV_per_atom": 96, "magnetic_order": "none"}, "notes_on_the_results": {"notes": ["The remaining notes are on the crystal's structure and ground state.", "Its volume ends 8% smaller than in the measured structure from which it began. The calculation leaves out thermal and zero-point expansion."]}, "run_times": {"this_property": ["Our DFT code, r²SCAN+rVV10 single point with Bader charges (52 atoms, 90 k-points): 27 s on 16 vCPUs (AMD EPYC)."]}}